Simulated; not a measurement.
{"formula": "NaGa(SeO3)2", "space_group": "Pnma", "property": "relaxed structure and formation energy", "method": {"name": "r²SCAN", "program": "dft", "known_error": "On oxides and halides in our tests, it missed measured formation enthalpies by 0.07 eV per atom and volumes by 1% on average. Its competing phases and elements may have used any of our builds. Put on one zero, their energies agreed within 0.13 meV per atom in nine of ten, but about one magnetic run in fifty ended in another state."}, "notes": ["A learned potential took the relaxation's first steps, and DFT finished it. No distortion of lower symmetry was looked for, except any that an order of spins or orbitals brings, so the crystal may be unstable against one.", "The hull is built from a list of measured and predicted phases of these elements, in the same method. Most of those were relaxed by a learned potential and then loosely by DFT, which in a few left the potential's cell as it was.", "A label such as Se1 counts that element's sites, in the structure's order.", "The formation energy is relative to bcc Na, α-Ga, trigonal Se and O₂ molecules.", "Our list of phases has no other structure of this formula, so none was compared.", "The gap in r²SCAN is typically 20 to 30% too narrow, by our tests."], "structure": {"cell": {"a": 12.47, "b": 5.321, "c": 7.828}, "sites": [["Na", "4c", 0.1119, 0.25, 0.013], ["Ga", "4c", 0.3985, 0.25, 0.2004], ["Se", "4c", 0.2065, 0.25, 0.4892], ["Se", "4c", 0.4332, 0.25, 0.7899], ["O", "4c", 0.339, 0.25, 0.4338], ["O", "4c", 0.4813, 0.25, 0.992], ["O", "8d", 0.002, 0.0062, 0.8001], ["O", "8d", 0.2115, -0.0002, 0.6259]], "relaxed_in": "r²SCAN", "before_relaxation": {"source": "a measured one from the Crystallography Open Database", "space_group": "Pnma", "cell": {"a": 12.455, "b": 5.297, "c": 7.804}, "sites": [["Na", "4c", 0.1149, 0.25, 0.0104], ["Ga", "4c", 0.3985, 0.25, 0.2009], ["Se", "4c", 0.2064, 0.25, 0.4908], ["Se", "4c", 0.4337, 0.25, 0.7894], ["O", "4c", 0.3378, 0.25, 0.4338], ["O", "4c", 0.4799, 0.25, 0.9914], ["O", "8d", 0.0018, 0.0057, 0.7987], ["O", "8d", 0.2112, 0.0014, 0.6269]]}}, "values": {"formation_energy_eV_per_atom": -1.373, "energy_above_hull_meV_per_atom": 0, "cohesive_energy_eV_per_atom": 3.97, "band_gap_eV": 4.08, "gap_is_direct": true, "least_direct_gap_eV": 4.08, "density_g_per_cm3": 4.43, "volume_Å3_per_atom": 12.99, "magnetic_order": "none", "dimensions_of_bonding": 3, "is_polar": false, "nearest_neighbours_Å": {"Se–O": 1.69, "Ga–O": 1.93, "Na–O": 2.45}, "neighbours": {"Na": "8 O at 2.45 to 2.80 Å", "Ga": "6 O (1 at 1.93, 1 at 1.97 and 4 at 2.00 Å) [GaO₆ octahedron, angles 83 to 97°]", "Se1 and Se2": "3 O at 1.69 to 1.71 Å [SeO₃ trigonal pyramid]", "O1": "1 Se at 1.71 Å, 1 Ga at 1.97 Å (Se–O–Ga 127°) and 2 Na at 2.80 Å", "O2": "1 Se at 1.69 Å and 1 Ga at 1.93 Å (Se–O–Ga 127°)", "O3": "1 Se at 1.71 Å, 1 Ga at 2.00 Å (Se–O–Ga 132°) and 2 Na at 2.45 and 2.52 Å", "O4": "1 Se at 1.71 Å, 1 Ga at 2.00 Å (Se–O–Ga 133°) and 1 Na at 2.72 Å"}, "shortest_distances_of_other_pairs_Å": {"Na–Ga": 3.48, "Na–Na": 3.86}, "lowest_mixture_of_other_formulas": [{"formula": "Ga2(SeO3)3", "space_group": "P6_3/m", "share_of_atoms": 0.7, "formation_energy_eV_per_atom": -1.233, "structure_is_by_analogy": true}, {"formula": "Na2SeO3", "space_group": "P2_1/c", "share_of_atoms": 0.3, "formation_energy_eV_per_atom": -1.573, "structure_is_from": "the Materials Project"}], "energy_above_that_mixture_meV_per_atom": -38}, "measured": ["Measured at 173 K: a = 12.455 Å, b = 5.297 Å and c = 7.804 Å (Lee and Ok, Inorganic Chemistry, 2013; COD 4334769). The relaxed volume is 0.9% larger. In the measured cell, the relaxed fractional coordinates put every atom within 0.05 Å of its measured place.", "Measured: volume 12.87 Å³/atom (173 K, diffraction)."], "notes_on_the_results": {"notes": ["Through its 8 O, Na shares edges with 2 Na, 4 Ga and 3 Se, and corners with 2 Na and 2 Se. Through its 6 O, Ga shares edges with 4 Na, and corners with 6 Se. Through its 3 O, Se1 shares edges with 2 Na, and corners with 3 Ga. Through its 3 O, Se2 shares an edge with 1 Na, and corners with 2 Na and 3 Ga.", "The relaxed crystal is itself among the listed phases, one from the Materials Project, and the Materials Project or the COD lists a sample in its space group.", "No moments survive from a start with parallel spins.", "The band gap is direct, at Γ."]}, "run_times": {"relaxation_and_ground_state": ["The learned potential PET-MAD, first guess at the structure, which DFT may not use (40 atoms): 11 s on 4 vCPUs (AMD EPYC).", "r²SCAN single point, 2 runs (40 atoms): 15 s (105 k-points) and 20 s (24 k-points, spin-polarised) on 16 vCPUs (AMD EPYC).", "r²SCAN relaxation (40 atoms, 24 k-points, 6 steps): 19 s on 16 vCPUs (AMD EPYC).", "r²SCAN single point with band energies, 2 runs (40 atoms, 24 k-points): 11 s (bands at 5 k-points) and 23 s (bands at 42 k-points) on 16 vCPUs (AMD EPYC).", "Together these used 24 vCPU-minutes."]}}